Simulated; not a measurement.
{"formula": "Ca6Bi3As", "space_group": "P2_1/c", "property": "effective masses", "method": {"name": "r²SCAN+rVV10 without spin–orbit coupling or phonons, as the bare bands' conductivity masses, averaged over each edge's carriers at 300 K", "program": "The DFT code and BoltzTraP2 26.3.1", "known_error": "Without spin–orbit coupling, masses in compounds of Tl, Pb, Bi, Po or At can be far off, and in our tests on two lead chalcogenides were about four times the measured ones or more."}, "notes": ["A carrier's mass is the harmonic mean over directions.", "The distance to the next band is the least at one k-point, among the states within 0.1 eV of the edge.", "Spin–orbit coupling on its heavy atoms can change the masses markedly.", "The remaining notes are on the crystal's structure and ground state.", "The ground state's two gaps alone don't show whether spin–orbit coupling has inverted the bands.", "Without spin–orbit coupling, the gap in r²SCAN+rVV10 of a compound of Pb, Bi or Po can be far wider than the real one, as it is in PbTe and Bi₂Te₃.", "With spin–orbit coupling a gap in r²SCAN+rVV10 is usually too narrow, unless the bands are inverted, so it needn't be nearer the real one than the gap without."], "caution": "Some of these results are doubtful; see the notes after them.", "structure": {"cell": {"a": 7.702, "b": 8.219, "c": 13.266, "beta": 124.88}, "sites": [["Ca", "4e", 0.1333, 0.1802, 0.4385], ["Ca", "4e", 0.2488, 0.7022, 0.4267], ["Ca", "4e", 0.4003, 0.07, 0.2593], ["Bi", "2a", 0, 0, 0], ["Bi", "4e", 0.2228, 0.0755, 0.7468], ["As", "2d", 0.5, 0, 0.5]], "relaxed_in": "r²SCAN+rVV10", "starting_structure": "a calculated one from the Alexandria database"}, "values": {"electron_mass_mₑ": 0.17, "electron_masses_by_direction_mₑ": {"along b": 0.16, "along c": 0.16, "normal to the bc plane": 0.19}, "electron_density_of_states_mass_mₑ": 0.16, "effective_density_of_conduction_states_at_300_K_per_cm3": 1.6e+18, "conduction_bottom_at": "Γ", "distance_to_the_next_conduction_band_eV": 0.11, "hole_mass_mₑ": 0.82, "hole_masses_by_direction_mₑ": {"at 17° from c": 0.4, "along b": 1.2, "at 17° from the normal to the bc plane": 2.6}, "hole_density_of_states_mass_mₑ": 0.92, "effective_density_of_valence_states_at_300_K_per_cm3": 2.2e+19, "valence_top_at": "Γ", "distance_to_the_next_valence_band_eV": 0.05}, "ground_state": {"method": "r²SCAN+rVV10", "program": "dft", "energy_above_hull_meV_per_atom": 63, "magnetic_order": "none"}, "notes_on_the_results": {"notes": ["Spin–orbit coupling may invert these bands, which would make these masses false."]}, "run_times": {"this_property": ["r²SCAN+rVV10 single point with band energies, 6 runs (20 atoms, 36 k-points): from 23 s (bands at 28 k-points) to 91 s (bands at 320 k-points) on 16 vCPUs (AMD EPYC), summing to 5.0 min.", "BoltzTraP2, band interpolation and Boltzmann transport (20 atoms, 7 bands, 632 irreducible k-points): 13 s on 4 vCPUs (Intel Xeon).", "Together these used 82 vCPU-minutes."]}}